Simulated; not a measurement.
{"formula": "SrMg2IrGa", "space_group": "P4/mmm", "property": "optical response and colour of a metal", "method": {"name": "r²SCAN", "program": "dft", "known_error": "In our tests on 21 metals, its reflectance near 633 nm missed the measured one by 4 percentage points in the median, but by 19 to 28 in copper, TiN and AuAl₂, and in an earlier test by 38 in VN."}, "notes": ["The spectrum is that of independent particles, without local fields or spin–orbit coupling. The free electrons' damping isn't calculated, but taken as 0.1 eV. The transitions between bands are smeared by 0.1 eV, and their lifetimes, which would smooth peaks and dips, are left out.", "A reflectance is a flat surface's at normal incidence, and the colour is that of its mirror reflection in daylight. They and ε are means over polarisations. The film is free-standing and has that mean ε, and the sunlight is AM1.5G. The sphere is far smaller than the wavelength, and a value for a range is a mean over photon energy.", "These are the figures of the magnetic order that is given, and can change much with that order. The plasma energy and colour can be far off if the moments are false.", "The lowest plasmon is taken as the first energy at which ε₁ rises through zero with an ε₂ under 2, or under 5 if that zero is sharp. The strongest peak of energy loss can lie far higher. Over 8 eV ε₁ often grazes zero, so the plasmon can be many eV wide, and another zero could have counted. Its energy hasn't been tested against measurement."], "caution": "The crystal's structure or ground state is in some doubt; see the notes after the results.", "values": {"unscreened_plasma_energy_of_free_electrons_eV": 3.22, "least_unscreened_plasma_energy_over_polarisations_eV": 3.11, "polarisation_of_plasmon_and_onset": "none, as they are those of the mean ε", "lowest_plasmon_eV": 11.84, "interband_onset_eV": 0.41, "reflectance_percent": {"450 nm": 45, "550 nm": 39, "633 nm": 36, "650 nm": 36}, "permittivity_at_633_nm": {"ε1": 9.2, "ε2": 9.6}, "interband_ε2": {"0.5 eV": 1.6, "0.75 eV": 4.7, "1 eV": 7.4, "1.25 eV": 6.5, "1.5 eV": 9.5, "2 eV": 9.5, "3 eV": 16, "5 eV": 5.6}, "colour_CIELAB": {"L*": 69, "a*": -1, "b*": -7, "C*": 7}, "sunlight_absorbed_by_an_opaque_piece_percent": 61, "daylight_through_a_10_nm_film_percent": 35, "width_of_hyperbolic_range_eV": 0.0, "absorption_of_a_small_sphere_in_water_um2_per_um3": {"400 to 700 nm": 12, "700 to 1350 nm": 6.2}, "mean_interband_ε2_from_800_to_2500_nm": 6.1}, "structure": {"cell": {"a": 5.018, "c": 4.819}, "sites": [["Sr", "1a", 0, 0, 0], ["Mg", "2e", 0, 0.5, 0.5], ["Ir", "1d", 0.5, 0.5, 0.5], ["Ga", "1c", 0.5, 0.5, 0]], "relaxed_in": "r²SCAN", "starting_structure": "a calculated one from the Alexandria database"}, "ground_state": {"method": "r²SCAN", "program": "dft", "energy_above_hull_meV_per_atom": 35, "magnetic_order": "ferromagnetic", "kind_of_order_is_decided_in_this_method": false}, "notes_on_the_results": {"notes": ["The free electrons' plasma energy is 3.22 eV (3.1 across c and 3.4 along c). The mean ε₁ first rises through zero at 0.76 eV, but with an ε₂ of 7.1 that is too damped to count as a plasmon. The lowest zero that is sharp, or has little loss, is the plasmon at 11.84 eV.", "Up to 8 eV, the mean ε₂ of the transitions between bands has a local peak of 17 at 2.8 eV. It first reaches 1 at 0.41 eV. A clear window, in which it stays under 1 just above the plasmon, is looked for only where the plasmon lies under 5 eV.", "At 633 nm, depending on the polarisation, it reflects 34% across c and 39% along c, a contrast of 5 points.", "Between 0.5 and 5 eV, a small sphere of it in water absorbs with its most prominent peak at 0.71 eV, where its cross-section for each volume is 11 μm² per μm³ and ε is −3.8 + 6.0i for the polarisation that absorbs most. By 5 eV that cross-section has risen further, to 88. The sphere's plasmon needs ε₁ near −3.5 and a small ε₂.", "From 4.12 eV to 4.52 eV, ε₁ is negative for one polarisation and positive for another, and that is the widest of several such stretches. But to count as hyperbolic it has to be larger in size than ε₂ in both, and no such range is 0.05 eV wide. Within that stretch it comes nearest at 4.36 eV, where ε is 0.25 + 6.9i across c and −4.9 + 7.3i along c.", "The remaining notes are on the crystal's structure and ground state.", "The magnetic order is undecided, since no order with opposed spins was tried. DFT often gives a metal weak moments that the real one lacks, so this one's may not be real."]}, "run_times": {"this_property": ["r²SCAN single point with independent-particle optics (5 atoms, 686 k-points, 76 bands, k·p interpolation between the k-points, spin-polarised): 2.1 min on 4 vCPUs (Intel Xeon)."]}}